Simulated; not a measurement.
{"formula": "LaCo3Si2", "space_group": "Imma", "property": "optical response and colour of a metal", "method": {"name": "r²SCAN", "program": "dft", "known_error": "In our tests on 21 metals, its reflectance near 633 nm missed the measured one by 4 percentage points in the median, but by 19 to 28 in copper, TiN and AuAl₂, and in an earlier test by 38 in VN."}, "notes": ["The spectrum is that of independent particles, without local fields or spin–orbit coupling. The free electrons' damping isn't calculated, but taken as 0.1 eV. The transitions between bands are smeared by 0.1 eV, and their lifetimes, which would smooth peaks and dips, are left out.", "A reflectance is a flat surface's at normal incidence, and the colour is that of its mirror reflection in daylight. They and ε are means over polarisations. The film is free-standing and has that mean ε, and the sunlight is AM1.5G. The sphere is far smaller than the wavelength, and a value for a range is a mean over photon energy.", "r²SCAN misplaces the f levels of La, so the transitions from or to them are unreliable.", "The lowest plasmon is taken as the first energy at which ε₁ rises through zero with an ε₂ under 2, or under 5 if that zero is sharp. The strongest peak of energy loss can lie far higher. Over 8 eV ε₁ often grazes zero, so the plasmon can be many eV wide, and another zero could have counted. Its energy hasn't been tested against measurement.", "The remaining notes are on the crystal's structure and ground state.", "r²SCAN puts the magnetic metals Cr, Fe and Co too low in energy beside many of their compounds, so one that has been made can seem unstable, most of all where that element is among its competing phases."], "values": {"unscreened_plasma_energy_of_free_electrons_eV": 2.47, "least_unscreened_plasma_energy_over_polarisations_eV": 2.09, "polarisation_of_plasmon_and_onset": "along a", "lowest_plasmon_eV": 15.5, "interband_onset_eV": null, "reflectance_percent": {"450 nm": 43, "550 nm": 47, "633 nm": 52, "650 nm": 52}, "permittivity_at_633_nm": {"ε1": 1.0, "ε2": 20}, "interband_ε2": {"0.5 eV": 37, "0.75 eV": 52, "1 eV": 33, "1.25 eV": 30, "1.5 eV": 26, "2 eV": 19, "3 eV": 12, "5 eV": 11}, "colour_CIELAB": {"L*": 75, "a*": 2, "b*": 5, "C*": 5}, "sunlight_absorbed_by_an_opaque_piece_percent": 47, "daylight_through_a_10_nm_film_percent": 28, "width_of_hyperbolic_range_eV": 0.0, "absorption_of_a_small_sphere_in_water_um2_per_um3": {"400 to 700 nm": 16, "700 to 1350 nm": 5.0}, "mean_interband_ε2_from_800_to_2500_nm": 37}, "structure": {"cell": {"a": 6.733, "b": 9.351, "c": 5.373}, "sites": [["La", "4e", 0, 0.25, 0.7097], ["Co", "4c", 0.25, 0.25, 0.25], ["Co", "8f", 0.2823, 0, 0], ["Si", "8h", 0, 0.0779, 0.1992]], "relaxed_in": "r²SCAN", "starting_structure": "a calculated one, made by putting other elements into a structure from the Materials Project or the Crystallography Open Database and relaxing it with the learned potential PET-OMat"}, "ground_state": {"method": "r²SCAN", "program": "dft", "energy_above_hull_meV_per_atom": 37, "magnetic_order": "none"}, "notes_on_the_results": {"notes": ["The free electrons' plasma energy is 2.47 eV (3.0 along a, 2.2 along b and 2.1 along c). The plasmon is given for light polarised along a, where the crystal conducts best. That polarisation's ε₁ first rises through zero at 0.43 eV, but with an ε₂ of 68 that is too damped to count as a plasmon. The lowest zero that is sharp, or has little loss, is the plasmon at 15.50 eV.", "Up to 8 eV, the mean ε₂ of the transitions between bands has a local peak of 54 at 0.7 eV. For light polarised along a, the ε₂ of the transitions between bands is already over 1 at 0.3 eV, the lowest energy that is looked at, so no onset is given. A clear window, in which it stays under 1 just above the plasmon, is looked for only where the plasmon lies under 5 eV.", "At 633 nm, by axis, ε is −0.98 + 24i along a, 1.1 + 16i along b and 3.0 + 19i along c. Depending on the polarisation, it reflects 57% along a, 48% along b and 51% along c, a contrast of 9 points.", "The absorption of a small sphere of it in water has no strong, clear peak between 0.5 and 5 eV, but rises to 40 μm² per μm³ by 5 eV. The sphere's plasmon needs ε₁ near −3.5 and a small ε₂.", "From 5.00 eV to 6.99 eV, ε₁ is negative for one polarisation and positive for another, and that is the widest of several such stretches. But to count as hyperbolic it has to be larger in size than ε₂ in both, and no such range is 0.05 eV wide. Within that stretch it comes nearest at 5.54 eV, where ε is −3.0 + 11i along a, 2.6 + 10i along b and 2.3 + 8.9i along c."]}, "run_times": {"this_property": ["r²SCAN single point with independent-particle optics (12 atoms, 384 k-points, 178 bands, k·p interpolation between the k-points): 5.7 min on 4 vCPUs (Intel Xeon)."]}}